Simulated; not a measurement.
{"film": "CoAl", "face": "CoAl(110)", "precursor": "Co(Me-amd)2", "co_reactants": ["Al(CH3CH(CH2)CH3)3"], "abbreviations": {"CH3CH(CH2)CH3": "isobutyl, C4H9", "HMe-amd": "N,N'-dimethylacetamidine, C4H10N2", "Me-amd": "N,N'-dimethylacetamidinate, C4H9N2"}, "about": "A calculated cycle of thermal atomic layer deposition (ALD), in growth on one face of the film itself, so it says nothing of nucleation on another material. Its values are calculated, and use a measurement only where they say so. The precursor and the process may never have been tried, and volatility wasn't calculated. * marks an adsorbed species, (g) a gas and (s) a solid. Formulas show which atoms are joined, and no multiple bonds.", "caveat": "In rev-vdW-DF2's tests of this slab with Cl, CO and an adatom, a finer k-mesh than the energies' moved an energy of adsorption by up to 0.02 eV (0.8%), a wider cell (where the site was the same) by 0.006 eV (0.3%), and more held layers by 0.04 eV (1.9%), where the percentages are of those energies' mean size. The clean slab has no moment in rev-vdW-DF2, but r²SCAN+rVV10 has a magnetic state that is 41 meV an atom lower, which isn't used.", "series": ["Thermal ALD on CoAl(110) with Al(CH3CH(CH2)CH3)3, in which the metal's precursor changes", "Thermal ALD on CoAl(110) from Co(Me-amd)2, in which the co-reactant changes", "Thermal ALD from Co(Me-amd)2 and Al(CH3CH(CH2)CH3)3, in which the film or its face changes"], "conditions": "Co(Me-amd)2 at 10 Pa for 2 s, then Al(CH3CH(CH2)CH3)3 at 100 Pa for 10 s, each followed by 5 s in vacuum.", "method": {"slab": "The slab was cut from the crystal at rev-vdW-DF2's lattice (a = 2.839 Å), and is 6.2 Å thick, with its lowest 50% of atoms held and Al and Co outermost. It's the face that NiAl and RhAl have lowest in rev-vdW-DF2, and its surface energy is 5% above that of CoAl's own lowest, (210), at the middle of the film's range of chemical potentials.", "dft": "Plane-wave PAW DFT in our DFT code. Each adsorbed fragment and each step was calculated alone on a slab about 11 to 14 Å wide. Learned potentials proposed poses and paths, and rev-vdW-DF2 gave the structures and the adsorbates' harmonic vibrations. r²SCAN+rVV10, optB88-vdW and RPBE are single points on those. optB88-vdW is close kin to rev-vdW-DF2, so their agreement shows little. RPBE has no dispersion, and can leave a molecule unbound on those structures, which acts as a false barrier to its landing, so its kinetics means little for bulky precursors. r²SCAN+rVV10 would make this slab a magnet, so for states with a moment it ran without spin, and rev-vdW-DF2's change with spin was added. ", "network": "The steps were listed by rule: the loss of each ligand, the scissions of small fragments, chosen transfers of H and of ligands, and the ways to volatile products. A step outside that list may be faster. A metal complex or silane that any of our cycles doses is taken only in the pose in which it lands, even where a step makes it on the face. Some have a form that is lower by 0.2 to about 2 eV, so such a step can be far too slow. A larger ligand breaks down only by the one or two routes that a rough search with the learned potential PET-MAD found easiest, and takes H in one order. That choice matters: for one Ru precursor, adding other cycles' carbon fragments cut the growth 7 to 600 times, and the precursor's own deposition thousands of times. The co-reactant by itself runs on all this cycle's steps, which depend on the precursor's ligands, so its own deposit, and whether growth counts as self-limited, can differ greatly between cycles on one face.", "rates": "Harmonic transition-state theory, on the adsorbates' own modes less a saddle's lowest, with those under 50 cm⁻¹ raised to that, and ideal gases with their full entropy. There's no tunnelling, and equivalent paths count once. Diffusion and a molecule's landing in its adsorbed state are assumed to have no barrier. An atom joins or leaves a solid, with no barrier, as a bare adatom. On a flat face a lone one usually lies well above the solid, so the last ligand may leave more easily at a real step or island. A metal atom can also do so with one of the face's O, as at a kink, and in a further run with one halogen. Either can give etching, which may or may not be real. Where DFT's layers of a compound film's own elements, or of Al or Zn, gather into islands, atoms also pass straight between those and the solids, which can speed etching as well as growth, though a step's values are a lone adatom's. Other atoms first have to leave theirs.", "simulation": "Our own mean-field rate equations, with 15 sites a nm² and nothing fitted to measurements, ran from the clean face for up to 100 cycles. Residues can go on building up for thousands, so even a growth that isn't marked as still changing may later fall, or stop. By-products never return, one with a metal, Si or B but no C or H leaves no faster than its vapour pressure in that functional allows (where it isn't also a reactant, and the calculated solids and 100 Pa of O2 can make it up; RPBE's is often many powers of ten above the others', and can give false etching), and the face keeps its structure. In a cycle, residues stay on top and block the face, and a solid that their chemical potentials favour is only noted. The precursor was also run by itself, on the steps that all its cycles on this face share, and once more with its metal's carbides, nitrides, oxides and phosphides free to grow and one atomic layer of the film within reach. Any carbon of its own can also become graphite, with no barrier, in a third such run, and in no other. In those three its own O, and its N except on a nitride, are crowded as its other fragments are. No other solid has a surface of its own, so the model can miss the growth of an oxide that ends a real window. The cycles ended sooner only where they repeated exactly, or were very slow to integrate. Any others are marked as still changing if their deposit varied by over 5% plus 0.005 atoms a nm² in the last 30, unless they swing. A swing's mean can depend on the time steps. The metal and each calculated compound of the film's two elements can grow, with no barrier to nucleation or to mixing, though a bare metal atom reaches a compound only through its pure solid, and one atomic layer of the earlier film can react in each cycle, or in the whole of a reactant's run by itself. Many windows rest on that depth. Bare foreign adatoms that are under 1e-20 a site name no solid, unless the face also holds islands of them, or bare carbon chains.", "crowding": "A fragment's binding weakens as in DFT's layers of it, or of one with the same two or more atoms other than H, and steeply beyond the densest, which a small cell can make too sharp for a large ligand. Any other, and NH3, is raised by the layer's spreading pressure times its van der Waals footprint, and if it's volatile by at most its binding. Any attraction in DFT's layers is left out, unless single atoms gather into islands. A gas with a calculated vapour pressure counts as volatile above 1e-4 Pa, a sharp switch that can itself start or stop the growth. Only this cycle's own layers lend their curves, so another cycle on this face may crowd the same fragment differently. A molecule that may lie on top of the layer takes almost no room, so one that evaporates slowly can pile up past a layer. A metal complex's saddle is raised as its reactants are, and any other by the mean of its two sides. There are no hydrogen bonds between unlike species, so NH3 and H2O are hindered too much. In 5678 of our rev-vdW-DF2 calculations of a fragment or a saddle in a layer of another, made after this rule was chosen, the mean rise was 0.52 eV, and 0.80 eV by this rule, whose mean error was 0.50 eV (77% of the rises' mean size). 40% of those layers were of O, CO, Cl or F, and 75% on pure metals. A full layer can jam, since a step's products need their whole size in it, which can give a false lack of growth. Growth can be very sensitive to those sizes: making one residue 7% smaller cut one cycle's a hundredfold, and giving fragments that differ only in H their own sizes, in place of one, moved some onsets by over 200 K, in several functionals alike. The model also assumes that H crowds only H, that bare metal atoms crowd only each other, that a co-reactant's own O, N, halogen, Si, B, Al or Zn species crowd only each other (but for O beside a halide or oxide precursor), and that all the rest crowd each other. In DFT's layers those groups do crowd each other. The assumption stands in for a real layer's defects and for reactions on top of it, so the groups' amounts can add up to more than a real face holds. One further run has a single group. Where a layer was calculated in two cells, and its lone fragment binds more strongly in the wider one than in the narrower, that gain is left out, as is any smaller repulsion."}, "checks_against_measurements": ["This model missed our pass mark against published processes (70% of each outcome right, and temperatures within 50 K, better than guessing their median and 75% in order). So did an earlier version, whose cases guided its changes. It ran at its own doses, on flat faces, and is fitted to no case, but wasn't built blind to any. Growth counted, self-limited or not, at any temperature that the paper tried, unless one foreign solid stayed favoured. The figures are rev-vdW-DF2's. Its new cases are too few for a pass. Of 6 processes that grew the metal, it grew it in 3, but all of those are just old cases with one more dose. In 6 that grew an oxide or a nitride, it grew no metal, but nothing else either. For 7 precursors, its temperatures of decomposition were a mean 219 K from the published ones (42% of the absolute temperature; +162 K with its sign), or 120 K (23%; +40 K) if their carbon can become graphite, against 85 K for guessing their median. Many of the published ones are only upper bounds, and one is disputed. On the old cases, which are no test of the changes, it grew the metal in 19 of the 24 that did (RPBE in 4, and rev-vdW-DF2 in 2 if every adsorbate crowds every other), and wrongly in 3 of the 11 that didn't. It was off by 78 K (16%; +58 K) in 18 lowest reported temperatures of growth, against 47 K for guessing, and by 267 K (50%; +255 K) in 8 of decomposition, or 126 K (24%; +37 K) with graphite, against 86 K. Temperatures outside 50 to 650 °C count as those ends, and without graphite 9 of the 15 precursors didn't decompose below 650 °C. Most of the processes that grew the metal burn the ligands of Ru, Rh or Ir, and none confirms the model's growth from a chloride, or of a silicide or an aluminide.", "Against the tabulated enthalpies of 26 whole reactions of 12 precursors (halides, carbonyls and RuO₄), for each molecule of precursor, the mean absolute error was 1.57 eV (47% of the mean size) in rev-vdW-DF2, 1.59 (47%) in r²SCAN+rVV10, 1.94 (57%) in optB88-vdW and 1.76 (52%) in RPBE. Every one was too far uphill in every method, so the methods' spread doesn't show this error. VASP repeated three of them in all but RPBE, and was a further 0.05 to 0.36 eV uphill (2% to 13% of the error). In rev-vdW-DF2, 93 differences between them of over 0.3 eV (5.1 on average) were 15% off, and 95% had the right sign. So rev-vdW-DF2 missed our pass mark (0.5 eV and 15%). For 3 that burn two precursors' ligands, the mean absolute error was 5.53 eV (8.9% of the mean size) in rev-vdW-DF2, 4.46 (7.1%) in r²SCAN+rVV10, 5.67 (9.1%) in optB88-vdW and 4.88 (7.8%) in RPBE. So rev-vdW-DF2 missed our pass mark (the same).", "Against 15 barriers of small molecules on Ru, Rh, Ir and NiAl, derived from measurements (three are those of functionals that match molecular beams, one of them RPBE), the mean absolute error was 0.41 eV (46% of the mean size) in rev-vdW-DF2, 0.50 (55%) in r²SCAN+rVV10, 0.35 (39%) in optB88-vdW and 0.16 (18%) in RPBE. On average rev-vdW-DF2 put the 7 from the gas 0.56 eV (77%) too low, the 5 splittings on the surface 0.29 eV (31%) too low and the 3 recombinations 0.28 eV (22%) too high. In rev-vdW-DF2, 29 differences between them of over 0.2 eV (0.87 on average) were 58% off, and 86% had the right sign. So rev-vdW-DF2 missed our pass mark (0.2 eV and 25%, with differences under 50% off and 85% right in sign). RPBE met it. Trends between faces are barely tested. No measured case had a halogen, a precursor or a large ligand, or was on Mo or a silicide.", "Against 9 binding energies of H, O and small molecules on Ru, Rh and Ir, derived from measurements, the mean absolute error was 0.33 eV (29% of the mean size) in rev-vdW-DF2, 0.49 (43%) in r²SCAN+rVV10, 0.33 (29%) in optB88-vdW and 0.29 (25%) in RPBE. In rev-vdW-DF2, all of them were too strong. RPBE's error is mostly that of NH₃ and two alkanes, which it binds too weakly or not at all. In rev-vdW-DF2, 7 differences between them of over 0.2 eV (0.61 on average) were 25% off, and 100% had the right sign. So rev-vdW-DF2 missed our pass mark (0.2 eV and 25%, with differences under 50% off and 85% right in sign). Trends between faces are barely tested. No measured case had a halogen, a precursor or a large ligand, or was on Mo or a compound."], "this_network": {"fragments": 74, "steps": {"with a saddle": 104, "with no saddle on their lowest proposed path": 1, "with an estimated top": 2}, "layers": 15}, "how_steps_are_given": "Each functional's list is the reaction energy and the barrier (electronic, in eV), and log10 of the rate constant per second at 200, 300 and 400 °C. All are for the bare face, and count from reactants that lie apart, so crowding changes them. A rate is the constant times each reactant's coverage, and a landing's is for one site at its dose's pressure. The bonds and the prefactor are rev-vdW-DF2's, and the prefactor goes with the electronic barrier at 300 °C. The lists of fastest steps rank only scissions, chosen transfers and desorption, and not additions or most other reverse steps, which may be faster.", "cycle": {"simulation": "rev-vdW-DF2's at 400 °C", "outcome": "no growth of CoAl, with solid C favoured", "route": "A closed route for one unit of film, which doesn't run at any useful rate. It's pieced together from the commonest steps in any of that simulation's cycles, with a preference for taking up a co-reactant and for ordinary by-products.", "net": {"reaction": "Al(CH3CH(CH2)CH3)3(g) + Co(Me-amd)2(g) → CoAl(s) + CH3CH(CH3)CH3(g) + 2 CH3C(CH2)CH3(g) + 1/4 CH3CCH(g) + 13/4 CH3CN(g) + 3/4 HCN(g) + 15/4 H2(g)", "electronic energy, and free energy at 200, 300 and 400 °C with each gas at 1 bar, in eV": {"rev-vdW-DF2": [3.5, -3.67, -4.92, -6.17], "r²SCAN+rVV10": [4.35, -2.83, -4.08, -5.33], "optB88-vdW": [3.51, -3.67, -4.92, -6.17], "RPBE": [1.69, -5.49, -6.74, -7.99]}, "by_other_methods": {"about": "Enthalpy at 298 K, partly from measurement. The gases and the solid's free atoms are in each method, in Gaussians, with rev-vdW-DF2's vibrations. The atoms condense by their elements' measured enthalpies of sublimation (CRC Handbook, 2000), and a compound forms from its elements in rev-vdW-DF2. It has no spin–orbit coupling, whose lowering of a heavy atom would put deposition further downhill. No rate or simulation uses it. Against the tabulated enthalpies of 12 reductions of gaseous halides and oxides by H₂, the mean absolute error was 0.46 eV (20% of the mean size) in ωB97M-V, 0.55 (23%) in ωB97M(2) and 0.35 (15%) in CCSD(T). So ωB97M-V missed our pass mark (0.5 eV and 15%). On the 26 reactions by which the slabs' methods were checked, the mean absolute error was 0.72 eV (21% of the mean size) in ωB97M-V, 0.85 (25%) in ωB97M(2) and 0.32 (9.4%) in CCSD(T). On the 3 that burn ligands, the mean absolute error was 1.68 eV (2.7% of the mean size) in ωB97M-V, 1.68 (2.7%) in ωB97M(2) and 0.32 (2.1%) in CCSD(T) (on the 1 that gave a value). No scored case had Rh or Ir. The double hybrid ωB97M(2) can break down on Ni and Co complexes: it gives 4.0 eV for Ni(CO)4 → Ni + 4 CO, over twice CCSD(T)'s 1.9. No scored case had Co.", "enthalpy_at_25_°C_eV": {"ωB97M-V": 2.41}}}, "doses": [{"dose": "Co(Me-amd)2", "sum": "Co(Me-amd)2(g) → Co(s) + 13/4 CH3CN(g) + 3/4 HCN(g) + 1/4 CCC* + 15/4 H2(g)", "steps": [{"step": "Co(Me-amd)2(g) → Co(Me-amd)2*", "rev-vdW-DF2": [-3.69, 0.0, 3.7, 3.7, 3.7], "r²SCAN+rVV10": [-3.92, 0.0, 3.7, 3.7, 3.7], "optB88-vdW": [-3.6, 0.0, 3.7, 3.7, 3.7], "RPBE": [-0.7, 0.0, -0.9, -2.0, -2.7]}, {"step": "Co(Me-amd)2* → Co(Me-amd)* + Me-amd*", "note": "Its top is the highest of several saddles.", "rev-vdW-DF2": [-0.09, 0.42, 8.3, 9.1, 9.6], "r²SCAN+rVV10": [0.03, 0.54, 7.0, 8.0, 8.7], "optB88-vdW": [-0.13, 0.43, 8.2, 9.0, 9.5], "RPBE": [0.21, 10.6, 11.0, 11.2], "bonds_at_the_saddle": "Co–N 2.01 Å", "log10_prefactor": 12.8}, {"step": "Co(Me-amd)* → Co* + Me-amd*", "rev-vdW-DF2": [-0.27, 0.22, 10.6, 11.0, 11.3], "r²SCAN+rVV10": [7.8, 8.7, 9.4], "optB88-vdW": [-0.23, 0.18, 11.0, 11.4, 11.6], "RPBE": [-0.38, 0.13, 11.5, 11.8, 12.0], "bonds_at_the_saddle": "Co–N 2.44 Å", "log10_prefactor": 12.9}, {"step": "Me-amd* → CH3NC(CH3)NCH2* + H*", "times": "2", "rev-vdW-DF2": [-0.44, 0.37, 9.0, 9.5, 9.8], "r²SCAN+rVV10": [-0.49, 0.33, 9.5, 9.9, 10.1], "optB88-vdW": [-0.35, 7.9, 8.6, 9.0], "RPBE": [0.06, 0.78, 4.7, 5.9, 6.8], "bonds_at_the_saddle": "C–H 1.47 Å", "log10_prefactor": 12.8}, {"step": "CH3NC(CH3)NCH2* → CH3NC(CH3)NCH* + H*", "times": "2", "rev-vdW-DF2": [-0.37, 0.24, 13.0, 13.1, 13.1], "r²SCAN+rVV10": [-0.44, 0.19, 13.0, 13.1, 13.1], "optB88-vdW": [-0.35, 12.6, 13.0, 13.1], "RPBE": [-0.67, 0.0, 13.0, 13.1, 13.1], "bonds_at_the_saddle": "C–H 1.55 Å", "log10_prefactor": 15.2}, {"step": "CH3NC(CH3)NCH* → CH2NC(CH3)NCH* + H*", "times": "2", "rev-vdW-DF2": [-0.18, 0.72, 5.8, 6.9, 7.7], "r²SCAN+rVV10": [-0.35, 0.6, 7.1, 8.0, 8.6], "optB88-vdW": [-0.03, 0.88, 4.2, 5.5, 6.5], "RPBE": [0.22, 1.09, 1.9, 3.7, 4.9], "bonds_at_the_saddle": "C–H 1.52 Å", "log10_prefactor": 13.3}, {"step": "CH2NC(CH3)NCH* → CHNC(CH3)NCH* + H*", "times": "2", "rev-vdW-DF2": [-0.34, 11.4, 11.7, 12.0], "r²SCAN+rVV10": [-0.43, 0.22, 12.2, 12.4, 12.5], "optB88-vdW": [-0.22, 0.41, 10.1, 10.6, 11.0], "RPBE": [-0.27, 0.36, 10.6, 11.1, 11.4], "bonds_at_the_saddle": "C–H 1.61 Å", "log10_prefactor": 14.2}, {"step": "CHNC(CH3)NCH* → CHNC(CH3)NC* + H*", "times": "2", "rev-vdW-DF2": [-0.46, 0.33, 10.8, 11.2, 11.5], "r²SCAN+rVV10": [-0.47, 0.39, 10.1, 10.6, 11.0], "optB88-vdW": [-0.45, 0.33, 10.8, 11.2, 11.5], "RPBE": [-0.74, 0.18, 12.3, 12.5, 12.6], "bonds_at_the_saddle": "C–H 1.50 Å", "log10_prefactor": 14.1}, {"step": "CHNC(CH3)NC* → CH3C(N)NC* + CH*", "times": "2", "rev-vdW-DF2": [-0.6, 0.96, 2.9, 4.6, 5.8], "r²SCAN+rVV10": [-0.65, 2.3, 4.1, 5.4], "optB88-vdW": [-0.59, 0.95, 3.1, 4.7, 5.9], "RPBE": [-0.55, 1.14, 1.0, 3.0, 4.4], "bonds_at_the_saddle": "N–C 1.95 Å", "log10_prefactor": 13.1}, {"step": "CH3C(N)NC* → CH3CN* + CN*", "times": "2", "rev-vdW-DF2": [-0.36, 0.85, 4.0, 5.6, 6.7], "r²SCAN+rVV10": [0.77, 4.9, 6.3, 7.3], "optB88-vdW": [-0.38, 0.78, 4.7, 6.2, 7.2], "RPBE": [-0.17, 1.03, 2.1, 4.0, 5.3], "bonds_at_the_saddle": "N–C 1.92 Å", "log10_prefactor": 13.0}, {"step": "CH* → C* + H*", "times": "3/4", "rev-vdW-DF2": [-0.14, 0.9, 4.3, 5.9, 6.9], "r²SCAN+rVV10": [-0.25, 0.85, 4.9, 6.3, 7.3], "optB88-vdW": [-0.1, 0.95, 3.8, 5.4, 6.6], "RPBE": [1.14, 1.8, 3.8, 5.2], "bonds_at_the_saddle": "C–H 1.53 Å", "log10_prefactor": 13.8}, {"step": "CN* + H* → HCN*", "times": "3/4", "rev-vdW-DF2": [0.03, 1.0, 2.5, 4.3, 5.7], "r²SCAN+rVV10": [0.03, 1.07, 1.7, 3.7, 5.1], "optB88-vdW": [0.02, 1.03, 2.2, 4.1, 5.4], "RPBE": [0.99, 2.5, 4.4, 5.7], "bonds_at_the_saddle": "C–H 1.41 Å", "log10_prefactor": 13.1}, {"step": "HCN* → HCN(g)", "times": "3/4", "rev-vdW-DF2": [2.29, 2.29, -6.8, -2.6, 0.3], "r²SCAN+rVV10": [2.67, 2.67, -10.8, -5.9, -2.5], "optB88-vdW": [2.17, 2.17, -5.5, -1.6, 1.2], "RPBE": [1.47, 1.47, 1.9, 4.6, 6.4], "log10_prefactor": 17.5}, {"step": "CH* + H* → CH2*", "times": "5/4", "rev-vdW-DF2": [0.65, 0.69, 5.7, 7.0, 8.0], "r²SCAN+rVV10": [0.65, 0.7, 5.6, 6.9, 7.9], "optB88-vdW": [0.65, 0.71, 5.5, 6.9, 7.9], "RPBE": [0.62, 0.68, 5.8, 7.1, 8.1], "bonds_at_the_saddle": "C–H 1.50 Å", "log10_prefactor": 13.1}, {"step": "CN* + CH2* → CH2CN*", "times": "5/4", "rev-vdW-DF2": [-0.05, 1.03, 0.7, 2.7, 4.1], "r²SCAN+rVV10": [0.21, 1.23, -1.4, 1.0, 2.7], "optB88-vdW": [-0.16, 0.99, 1.2, 3.1, 4.5], "RPBE": [-0.1, 0.95, 1.6, 3.4, 4.8], "bonds_at_the_saddle": "C–C 1.83 Å", "log10_prefactor": 11.8}, {"step": "CH2CN* + H* → CH3CN*", "times": "5/4", "rev-vdW-DF2": [-0.4, 1.01, 2.0, 3.8, 5.2], "r²SCAN+rVV10": [-0.47, 1.04, 1.6, 3.6, 4.9], "optB88-vdW": [-0.41, 1.08, 1.2, 3.2, 4.6], "RPBE": [-0.47, 1.04, 1.6, 3.5, 4.9], "bonds_at_the_saddle": "C–H 1.57 Å", "log10_prefactor": 12.7}, {"step": "CH3CN* → CH3CN(g)", "times": "13/4", "rev-vdW-DF2": [2.17, 2.17, -5.2, -1.4, 1.4], "r²SCAN+rVV10": [2.52, 2.52, -9.0, -4.4, -1.3], "optB88-vdW": [2.06, 2.06, -4.2, -0.5, 2.1], "RPBE": [1.17, 1.17, 5.4, 7.4, 8.8], "log10_prefactor": 17.7}, {"step": "2 C* → C2*", "times": "1/4", "rev-vdW-DF2": [0.5, 1.68, -4.3, -1.2, 1.0], "r²SCAN+rVV10": [0.77, 1.94, -7.0, -3.5, -1.0], "optB88-vdW": [0.38, 1.67, -4.2, -1.1, 1.1], "RPBE": [0.2, 1.73, -4.9, -1.7, 0.6], "bonds_at_the_saddle": "C–C 2.00 Å", "log10_prefactor": 13.6}, {"step": "C2* + C* → CCC*", "times": "1/4", "rev-vdW-DF2": [0.07, 1.26, -0.4, 1.9, 3.5], "r²SCAN+rVV10": [1.25, -0.3, 2.0, 3.6], "optB88-vdW": [0.14, 1.34, -1.2, 1.3, 3.0], "RPBE": [-0.18, 1.23, -0.1, 2.1, 3.7], "bonds_at_the_saddle": "C–C 1.86 Å", "log10_prefactor": 13.0}, {"step": "2 H* → H2*, with no saddle by assumption", "times": "15/4", "note": "Many starts of H2* fell apart as they relaxed on the learned potential PET-MAD, so the simulation lets it split and rejoin with no saddle, beside any path that has one. DFT didn't test that.", "reaction_energy_eV": {"rev-vdW-DF2": 1.43, "r²SCAN+rVV10": 1.67, "optB88-vdW": 1.3, "RPBE": 1.2}}, {"step": "H2* → H2(g)", "times": "15/4", "rev-vdW-DF2": [0.04, 0.04, 11.6, 11.5, 11.4], "r²SCAN+rVV10": [0.04, 0.04, 11.7, 11.6, 11.5], "optB88-vdW": [0.05, 0.05, 11.5, 11.4, 11.3], "RPBE": [0.0, 0.0, 12.1, 11.9, 11.8], "log10_prefactor": 11.9}, {"step": "Co* → Co(s)", "note": "r²SCAN+rVV10's energy is left out, since the adatom's borrowed change with spin wouldn't cancel against the solid's own. That functional's simulation still uses it.", "reaction_energy_eV": {"rev-vdW-DF2": -0.96, "optB88-vdW": -0.91, "RPBE": -0.7}}]}, {"dose": "Al(CH3CH(CH2)CH3)3", "sum": "Co(s) + Al(CH3CH(CH2)CH3)3(g) + 1/4 CCC* → CoAl(s) + CH3CH(CH3)CH3(g) + 2 CH3C(CH2)CH3(g) + 1/4 CH3CCH(g)", "steps": [{"step": "Al(CH3CH(CH2)CH3)3(g) → Al(CH3CH(CH2)CH3)3*", "rev-vdW-DF2": [-1.84, 0.0, 4.8, 4.7, 4.7], "r²SCAN+rVV10": [-2.13, 0.0, 4.8, 4.7, 4.7], "optB88-vdW": [-1.87, 0.0, 4.8, 4.7, 4.7], "RPBE": [-6.2, -5.3, -4.7]}, {"step": "Al(CH3CH(CH2)CH3)3* → Al(CH3CH(CH2)CH3)2* + CH3CH(CH2)CH3*", "note": "Its lowest proposed path had no saddle. Any further barrier is the height of a pose on that path over the lowest one.", "rev-vdW-DF2": [-0.83, 0.0, 13.0, 13.1, 13.1], "r²SCAN+rVV10": [-0.94, 0.0, 13.0, 13.1, 13.1], "optB88-vdW": [-0.76, 0.0, 13.0, 13.1, 13.1], "RPBE": [-0.82, 0.0, 12.9, 12.9, 12.8], "log10_prefactor": 13.1}, {"step": "Al(CH3CH(CH2)CH3)2* → Al(CH3CH(CH2)CH3)* + CH3CH(CH2)CH3*", "rev-vdW-DF2": [-0.32, 0.22, 10.0, 10.6, 10.9], "r²SCAN+rVV10": [-0.43, 0.24, 9.8, 10.4, 10.8], "optB88-vdW": [-0.13, 0.32, 9.0, 9.7, 10.2], "RPBE": [-0.63, 0.02, 12.2, 12.4, 12.4], "bonds_at_the_saddle": "Al–C 2.47 Å", "log10_prefactor": 12.5}, {"step": "CH3CH(CH2)CH3* → CH3C(CH2)CH3* + H*", "times": "2", "rev-vdW-DF2": [-0.64, 0.17, 11.3, 11.4, 11.5], "r²SCAN+rVV10": [-0.73, 0.14, 11.6, 11.7, 11.7], "optB88-vdW": [-0.54, 0.26, 10.3, 10.6, 10.8], "RPBE": [-0.38, 0.39, 8.9, 9.4, 9.8], "bonds_at_the_saddle": "C–H 1.47 Å", "log10_prefactor": 12.9}, {"step": "Al(CH3CH(CH2)CH3)* + H* → Al* + CH3CH(CH3)CH3*", "rev-vdW-DF2": [0.73, 1.88, -7.1, -3.6, -1.1], "r²SCAN+rVV10": [0.87, 1.97, -8.1, -4.4, -1.8], "optB88-vdW": [0.68, 1.92, -7.5, -4.0, -1.5], "RPBE": [0.95, 2.03, -8.7, -4.9, -2.3], "bonds_at_the_saddle": "Al–C 2.21 Å, C–H 1.43 Å", "log10_prefactor": 12.9}, {"step": "CH3CH(CH3)CH3* → CH3CH(CH3)CH3(g)", "rev-vdW-DF2": [0.47, 0.47, 10.8, 11.6, 12.1], "r²SCAN+rVV10": [0.54, 0.54, 10.1, 11.0, 11.6], "optB88-vdW": [0.54, 0.54, 10.1, 11.0, 11.5], "RPBE": [-0.26, 0.0, 13.0, 13.1, 13.1], "log10_prefactor": 15.7}, {"step": "CH3C(CH2)CH3* → CH3C(CH2)CH3(g)", "times": "2", "rev-vdW-DF2": [1.22, 1.22, 5.2, 7.4, 8.9], "r²SCAN+rVV10": [1.47, 1.47, 2.5, 5.2, 7.1], "optB88-vdW": [1.1, 1.1, 6.4, 8.4, 9.8], "RPBE": [0.08, 0.08, 13.0, 13.1, 13.1], "log10_prefactor": 18.1}, {"step": "CCC* + H* → CHCC*", "times": "1/4", "rev-vdW-DF2": [0.13, 0.81, 4.2, 5.8, 6.8], "r²SCAN+rVV10": [0.19, 0.9, 3.3, 5.0, 6.2], "optB88-vdW": [0.05, 0.8, 4.3, 5.9, 6.9], "RPBE": [0.15, 0.84, 4.0, 5.5, 6.6], "bonds_at_the_saddle": "C–H 1.68 Å", "log10_prefactor": 12.9}, {"step": "CHCC* + H* → CH2CC*", "times": "1/4", "rev-vdW-DF2": [-0.03, 0.8, 4.1, 5.7, 6.7], "r²SCAN+rVV10": [0.09, 0.86, 3.5, 5.1, 6.3], "optB88-vdW": [-0.1, 0.85, 3.6, 5.2, 6.3], "RPBE": [-0.39, 0.74, 4.8, 6.2, 7.2], "bonds_at_the_saddle": "C–H 1.62 Å", "log10_prefactor": 12.7}, {"step": "CH2CC* + H* → CH3CC*", "times": "1/4", "rev-vdW-DF2": [-0.12, 0.87, 3.2, 4.8, 5.9], "r²SCAN+rVV10": [-0.1, 0.9, 2.9, 4.5, 5.7], "optB88-vdW": [-0.16, 0.89, 3.1, 4.7, 5.8], "RPBE": [-0.19, 0.97, 2.2, 4.0, 5.2], "bonds_at_the_saddle": "C–H 1.59 Å", "log10_prefactor": 12.5}, {"step": "CH3CC* + H* → CH3CCH*", "times": "1/4", "rev-vdW-DF2": [-0.12, 0.87, 3.9, 5.5, 6.7], "r²SCAN+rVV10": [-0.15, 0.93, 3.2, 5.0, 6.2], "optB88-vdW": [-0.15, 0.88, 3.7, 5.4, 6.5], "RPBE": [-0.07, 0.88, 3.8, 5.5, 6.6], "bonds_at_the_saddle": "C–H 1.55 Å", "log10_prefactor": 13.2}, {"step": "CH3CCH* → CH3CCH(g)", "times": "1/4", "rev-vdW-DF2": [2.92, 2.92, -12.9, -7.6, -4.0], "r²SCAN+rVV10": [3.32, 3.32, -17.2, -11.2, -7.0], "optB88-vdW": [2.78, 2.78, -11.5, -6.4, -2.9], "RPBE": [1.99, 1.99, -3.0, 0.5, 3.0], "log10_prefactor": 18.0}, {"step": "Co(s) + Al* → CoAl(s)", "reaction_energy_eV": {"rev-vdW-DF2": -0.65, "r²SCAN+rVV10": -0.53, "optB88-vdW": -0.62, "RPBE": -0.77}}]}]}, "competing_reactions": {"fastest_steps_of_each_reactant_and_ligand": {"Co(Me-amd)2*": [{"step": "Co(Me-amd)2* → Co(Me-amd)* + Me-amd*", "values": "as above"}, {"step": "Co(Me-amd)2* → Co(CH3NC(CH3)NCH2)(Me-amd)* + H*", "rev-vdW-DF2": [-0.3, 0.55, 8.0, 8.8, 9.3], "r²SCAN+rVV10": [0.59, 7.6, 8.5, 9.1], "optB88-vdW": [-0.21, 6.9, 7.9, 8.6], "RPBE": [-0.6, 0.64, 7.0, 8.0, 8.7], "bonds_at_the_saddle": "C–H 1.48 Å", "log10_prefactor": 13.7}, {"step": "Co(Me-amd)2* + H* → Co(Me-amd)* + HMe-amd*", "note": "Its top is the highest of several saddles.", "rev-vdW-DF2": [0.52, 2.0, -10.1, -6.2, -3.4], "r²SCAN+rVV10": [-13.1, -8.6, -5.5], "optB88-vdW": [0.49, 1.92, -9.3, -5.5, -2.9], "RPBE": [0.13, 1.56, -5.5, -2.3, -0.2], "bonds_at_the_saddle": "Co–N 3.47 Å, N–H 1.03 Å", "log10_prefactor": 11.4}, {"step": "Co(Me-amd)2* → Co(Me-amd)2(g)", "rev-vdW-DF2": [3.69, 3.69, -14.2, -7.5, -2.8], "r²SCAN+rVV10": [3.92, 3.92, -16.6, -9.5, -4.6], "optB88-vdW": [3.6, 3.6, -13.3, -6.7, -2.2], "RPBE": [0.7, 0.7, 13.0, 13.1, 13.1], "log10_prefactor": 24.9}], "Al(CH3CH(CH2)CH3)3*": [{"step": "Al(CH3CH(CH2)CH3)3* → Al(CH3CH(CH2)CH3)2* + CH3CH(CH2)CH3*", "values": "as above"}, {"step": "Al(CH3CH(CH2)CH3)3* → Al(CH3CH(CH2)CH3)3(g)", "rev-vdW-DF2": [1.84, 1.84, -0.7, 2.8, 5.2], "r²SCAN+rVV10": [2.13, 2.13, -3.8, 0.2, 3.0], "optB88-vdW": [1.87, 1.87, -1.0, 2.5, 5.0], "RPBE": [0.0, 13.0, 13.1, 13.1], "log10_prefactor": 18.9}], "Me-amd*": [{"step": "Me-amd* → CH3NC(CH3)NCH2* + H*", "values": "as above"}], "CH3CH(CH2)CH3*": [{"step": "CH3CH(CH2)CH3* → CH3C(CH2)CH3* + H*", "values": "as above"}, {"step": "CH3CH(CH2)CH3* → CH3CH(CH)CH3* + H*", "rev-vdW-DF2": [-0.47, 0.25, 11.0, 11.3, 11.6], "r²SCAN+rVV10": [-0.59, 0.3, 10.5, 11.0, 11.3], "optB88-vdW": [-0.38, 0.29, 10.6, 11.0, 11.4], "RPBE": [-0.39, 10.7, 11.1, 11.4], "bonds_at_the_saddle": "C–H 1.65 Å", "log10_prefactor": 13.6}]}, "the_precursor_alone": {"about": "One dose and purge of the precursor on the clean face at 400 °C, in rev-vdW-DF2's simulation.", "gases_given_off_less_taken_up_per_nm2": {"H2(g)": 22, "HCN(g)": 8.9, "CH3CN(g)": 8.9, "Co(Me-amd)2(g)": -4.7, "C2H2(g)": 0.012}, "left_on_each_nm2": {"C2*": 4.4, "Al(Me-amd)*": 0.44, "Co*": 0.3}, "one_of_its_routes": "Co(Me-amd)2(g) → Co(s) + 2 CH3CN(g) + 2 HCN(g) + 5 H2(g) + C2*", "steps": [{"step": "Co(Me-amd)2(g) → Co(Me-amd)2*", "values": "as above"}, {"step": "Co(Me-amd)2* → Co(Me-amd)* + Me-amd*", "values": "as above"}, {"step": "Co(Me-amd)* → Co(CH3NC(CH3)NCH2)* + H*", "rev-vdW-DF2": [-0.75, 0.31, 10.8, 11.2, 11.5], "r²SCAN+rVV10": [-0.9, 0.25, 11.5, 11.8, 12.0], "optB88-vdW": [-0.58, 0.39, 9.9, 10.5, 10.9], "RPBE": [0.39, 10.0, 10.5, 10.9], "bonds_at_the_saddle": "C–H 1.45 Å", "log10_prefactor": 13.9}, {"step": "Co(CH3NC(CH3)NCH2)* → Co* + CH3NC(CH3)NCH2*", "rev-vdW-DF2": [0.04, 0.72, 4.8, 6.1, 7.1], "r²SCAN+rVV10": [0.3, 1.5, 3.4, 4.8], "optB88-vdW": [0.0, 0.62, 5.8, 7.0, 7.9], "RPBE": [0.35, 0.91, 2.6, 4.4, 5.7], "bonds_at_the_saddle": "Co–N 2.98 Å", "log10_prefactor": 12.4}, {"step": "Me-amd* → CH3NC(CH3)NCH2* + H*", "values": "as above"}, {"step": "CH3NC(CH3)NCH2* → CH3NC(CH3)NCH* + H*", "times": "2", "values": "as above"}, {"step": "CH3NC(CH3)NCH* → CH2NC(CH3)NCH* + H*", "times": "2", "values": "as above"}, {"step": "CH2NC(CH3)NCH* → CHNC(CH3)NCH* + H*", "times": "2", "values": "as above"}, {"step": "CHNC(CH3)NCH* → CHNC(CH3)NC* + H*", "times": "2", "values": "as above"}, {"step": "CHNC(CH3)NC* → CH3C(N)NC* + CH*", "times": "2", "values": "as above"}, {"step": "CH3C(N)NC* → CH3CN* + CN*", "times": "2", "values": "as above"}, {"step": "CH3CN* → CH3CN(g)", "times": "2", "values": "as above"}, {"step": "CH* → C* + H*", "times": "2", "values": "as above"}, {"step": "CN* + H* → HCN*", "times": "2", "values": "as above"}, {"step": "HCN* → HCN(g)", "times": "2", "values": "as above"}, {"step": "2 C* → C2*", "values": "as above"}, {"step": "2 H* → H2*, with no saddle by assumption", "times": "5", "values": "as above"}, {"step": "H2* → H2(g)", "times": "5", "values": "as above"}, {"step": "Co* → Co(s)", "values": "as above"}]}, "by_thermodynamics": {"about": "Each reactant's most favourable overall reaction by itself or with the film, whatever its rate, among the calculated solids and this network's gases, by rev-vdW-DF2's free energy at 300 °C.", "Co(Me-amd)2": {"reaction": "4 CoAl(s) + Co(Me-amd)2(g) → 4 AlN(s) + 5 Co(s) + 7/2 C(s) + 9/2 CH4(g)", "electronic energy, and free energy at 200, 300 and 400 °C with each gas at 1 bar, in eV": {"rev-vdW-DF2": [-11.4, -13.21, -13.5, -13.78], "r²SCAN+rVV10": [-12.93, -14.73, -15.03, -15.31], "optB88-vdW": [-12.29, -14.09, -14.39, -14.67], "RPBE": [-9.75, -11.55, -11.85, -12.13]}, "agreement": "The functionals agree on the sign at 300 °C, where they differ by up to 3.18 eV, or 23% of its mean size."}, "Al(CH3CH(CH2)CH3)3": {"reaction": "Al(CH3CH(CH2)CH3)3(g) → 1/4 Al4C3(s) + 9/2 C(s) + 27/4 CH4(g)", "electronic energy, and free energy at 200, 300 and 400 °C with each gas at 1 bar, in eV": {"rev-vdW-DF2": [-2.94, -6.81, -7.52, -8.21], "r²SCAN+rVV10": [-3.08, -6.95, -7.65, -8.34], "optB88-vdW": [-2.96, -6.83, -7.54, -8.23], "RPBE": [-3.07, -6.94, -7.64, -8.34]}, "agreement": "The functionals agree on the sign at 300 °C, where they differ by up to 0.13 eV, or 2% of its mean size."}}, "decomposition_in_the_gas": {"method": "Single points in Gaussian bases in our DFT code, on PBE0-D3(BJ) structures, for the single steps that a search with the learned potential OrbMol-v2 found likeliest. Saddles have transition-state theory's rates, and bonds that break without one a ceiling, from rejoining at every collision. The rates are for 10 Pa of the vapour in 100 Pa of N2, and are forward ones alone, so less is lost where the products rejoin. Surfaces, chains and routes of several steps aren't counted, and can be far faster. Against 5 measured rates of silanes' and aluminium alkyls' eliminations at high pressure, the rates were off by a mean factor of 18.1 in ωB97M-V, 19.8 in PBE0-D3(BJ) and 86.0 in r²SCAN-D4. As free-energy barriers, in ωB97M-V, 8 differences between them of over 0.2 eV (0.68 on average) were 29% off, and 100% had the right sign. So ωB97M-V missed our pass mark (tenfold, with differences under 50% off and 85% right in sign). No transition metal's rate was checked, nor the slowing at low pressure. These rates aren't in the simulation.", "Co(Me-amd)2": {"fastest_at_400_°C": "Co(Me-amd)2 → CoH(Me-amd) + CH3NC(CH3)NCH2", "log10 of a ceiling on the calculated channels' forward rate per second at 200, 300 and 400 °C": {"ωB97M-V": [-8.4, -3.3, 0.2], "PBE0-D3(BJ)": [-9.8, -4.4, -0.7], "r²SCAN-D4": [-8.3, -3.6, -0.1], "ωB97M(2)": [-9.2, -4.0, -0.3]}}, "Al(CH3CH(CH2)CH3)3": {"fastest_at_400_°C": "Al(CH3CH(CH2)CH3)3 → AlH(CH3CH(CH2)CH3)2 + CH3C(CH2)CH3", "doubts": ["Some of these results are doubtful; see the notes after them."], "log10 of the calculated channels' forward rate per second at 200, 300 and 400 °C": {"ωB97M-V": [1.4, 3.6, 5.1], "PBE0-D3(BJ)": [2.2, 4.3, 5.7], "r²SCAN-D4": [3.6, 5.4, 6.4], "ωB97M(2)": [1.1, 3.3, 4.9], "CCSD(T)": [1.1, 3.3, 4.9]}, "notes_on_the_results": {"doubts": ["This molecule is one of the check's. At 140 °C and high pressure, ωB97M-V's rate for single molecules is 280 times too fast."]}}}}, "simulated_growth": {"about": "Simulated every 25 °C. Growth is the metal's atoms a nm² in the last cycle, and counts from 0.15. It's unlimited, as in chemical vapour deposition, if it's over 30 or if a dose of the precursor by itself still deposits over a quarter as much after 200 to 1,900 s of it, on the shared steps, which lack any traps or routes that this cycle's add. That deposit may then still be changing, by tenfold or more. What one reactant deposits otherwise is named at about that share, and etching is a net loss of the metal. Such rates assume an endless supply of gas. Self-limited growth needn't be saturated, since the cycle may clear the residues that stop a reactant by itself. A window is where growth is self-limited, the metal's share of the deposit is within 9 at.% of the film's, the precursor doesn't go on depositing with its residues, and no foreign solid is named. One is named only if it's favoured at the end of every dose (in unlimited growth, of the precursor's), among the elements and the incomplete set of compounds, nearly all binary, that were calculated. The face also has to hold over one atom a nm² of each of its foreign elements, even if only in whole ligands, so a solid may be favoured within a window too. Of several, the one that gains most for each of its atoms is named, though another may be more stable. All four functionals put every checked deposition from a halide, a carbonyl or RuO4 too far uphill, by about half of its enthalpy's mean size, so a lack of growth, or etching, may be false even where they agree.", "doubt": "The precursor's carbon has no sink in the model's main runs, so any that stays shuts the face, and limits the growth by assumption. A lack of deposition by the precursor alone, or a window's upper end, is therefore no sign that it's stable. In the other limit, if its carbon can also become graphite with no barrier, which may be too easy, the precursor alone first goes on depositing at 150 °C in rev-vdW-DF2. Only bare C atoms and chains become graphite, so any other fragments can jam the face, and delay that by over 100 K. Each functional takes free Co(Me-amd)2 at its own lowest spin, with 1 unpaired electron in rev-vdW-DF2, but 3 in r²SCAN+rVV10. On the face they all began from rev-vdW-DF2's spin, so one that favours another may bind it too weakly, by up to several tenths of an eV.", "rev-vdW-DF2": {"outcomes": {"50 to 650 °C": "no growth of CoAl, with solid C favoured"}, "°C": [100, 150, 200, 250, 300, 350, 400], "Co in a cycle": [0, 0, 0, 0, 0, 0, 0], "Al in a cycle": [0, 0, 0, 0, 0, 0, 0], "Co from the precursor alone, with no sink for its carbon": [0, 0.0088, 0, 0, 0, 0, 0], "Co from the precursor alone, if its residues can form solids, and its carbon graphite, with no barrier": [0, 0.3, 5.3, 55, 220, 500, 1000], "still_changing_in_the_last_cycle": "150 °C", "earlier_cycles_that_did_grow_where_the_last_doesn't,_if_ten_or_more": {"150 °C": 15}, "C left in broken ligands by its first dose": [12, 12, 7.0, 8.9, 8.9, 8.9, 8.9], "at_400_°C_where_the_cycles_give_no_growth": {"left_on_each_nm2": {"CCC*": 5.4, "Al(Me-amd)*": 0.82, "Al(CH3CH(CH2)CH3)2*": 0.61, "Al(CH3CH(CH2)CH3)*": 0.46}, "most_limiting_step": "Al(CH3CH(CH2)CH3)* + H* → Al* + CH3CH(CH3)CH3*, in the dose and purge of Al(CH3CH(CH2)CH3)3. Its barrier on the bare face is 1.88 eV. Made ten times faster both ways, it raises the growth a few cycles later from 1.5e-08 to 1.4e-07, the most of 28 tried that pile up no residue. Over the last 20 of 200 more cycles the mean growth is 8.1e-08 with that haste, and 9.5e-09 without."}}, "r²SCAN+rVV10": {"outcomes": {"50 to 650 °C": "no growth of CoAl, with solid C favoured"}, "°C": [100, 150, 200, 250, 300, 350, 400], "Co in a cycle": [0, 0, 0, 0, 0, 0, 0], "Al in a cycle": [0, 0, 0.0087, 0, 0, 0, 0], "Co from the precursor alone, with no sink for its carbon": [0, 0, 0.017, 0, 0, 0, 0], "Co from the precursor alone, if its residues can form solids, and its carbon graphite, with no barrier": [0.0058, 0.0062, 6.3, 17], "still_changing_in_the_last_cycle": "175 and 250 °C", "C left in broken ligands by its first dose": [11, 11, 7.7, 6.6, 6.7, 7.5, 8.3], "at_400_°C_where_the_cycles_give_no_growth": {"left_on_each_nm2": {"CCC*": 5.4, "Al(CH3CH(CH2)CH3)*": 2.8, "Al(Me-amd)*": 0.46}}}, "optB88-vdW": {"outcomes": {"50 to 650 °C": "no growth of CoAl, with solid C favoured"}, "°C": [100, 150, 200, 250, 300, 350, 400], "Co in a cycle": [0.013, 0, 0, 0, 0, 0, 0], "Al in a cycle": [0, 0, 0, 0, 0, 0, 0], "Co from the precursor alone, with no sink for its carbon": [0.0088, 0, 0, 0, 0, 0, 0], "Co from the precursor alone, if its residues can form solids, and its carbon graphite, with no barrier": [0.018, 0.79, 20, 140, 400, 840, 1600], "still_changing_in_the_last_cycle": "100 °C", "C left in broken ligands by its first dose": [12, 7.8, 8.7, 8.9, 8.9, 8.9, 8.9], "at_400_°C_where_the_cycles_give_no_growth": {"left_on_each_nm2": {"CCC*": 5.4, "Al(Me-amd)*": 3.2, "Co*": 0.37}, "most_limiting_step": "The face is still slowly filling with C, of which the doses remove less than they bring."}}, "RPBE": {"outcomes": {"50 to 250 °C": "no growth of CoAl, with solid C favoured", "275 to 375 °C": "no growth of CoAl", "400 to 650 °C": "no growth of CoAl, with solid C favoured"}, "°C": [100, 150, 200, 250, 300, 350, 400], "Co in a cycle": [0, 0, 0, 0, 0, 0, 0], "Al in a cycle": [0, 0, 0, 0, 0, 0, 0], "Co from the precursor alone, with no sink for its carbon": [0, 0, 0, 0, 0, 0, 0], "Co from the precursor alone, if its residues can form solids, and its carbon graphite, with no barrier": [0.0059, 0.0061, 0, 0, 0, 0, 0], "C left in broken ligands by its first dose": [1.9, 0.23, 0.06, 0.021, 0.009, 0, 0], "at_400_°C_where_the_cycles_give_no_growth": {"left_on_each_nm2": {"C*": 1.1, "Al*": 0.071}, "most_limiting_step": "The face is still slowly filling with C, of which the doses remove less than they bring."}}, "rev-vdW-DF2, if every adsorbate crowds every other": {"50 to 650 °C": "no growth of CoAl, with solid C favoured"}}, "one_simulated_cycle": {"about": "Cycle 100 of rev-vdW-DF2's simulation at 400 °C, on each nm². Only the largest amounts are given.", "doses": [{"dose": "Co(Me-amd)2", "gases_given_off_less_taken_up": {}, "left_after_its_purge": {"CCC*": 5.4, "Al(Me-amd)*": 0.82, "Al(CH3CH(CH2)CH3)2*": 0.61, "Al(CH3CH(CH2)CH3)*": 0.46, "Co*": 0.3}, "change_in_solids": {}}, {"dose": "Al(CH3CH(CH2)CH3)3", "gases_given_off_less_taken_up": {}, "left_after_its_purge": {"CCC*": 5.4, "Al(Me-amd)*": 0.82, "Al(CH3CH(CH2)CH3)2*": 0.61, "Al(CH3CH(CH2)CH3)*": 0.46, "Co*": 0.3}, "change_in_solids": {}}]}, "simulated_window_up_to_400_°C": {"rev-vdW-DF2": "none", "r²SCAN+rVV10": "none", "optB88-vdW": "none", "RPBE": "none", "agreement": "No functional has one.", "rev-vdW-DF2, if every adsorbate crowds every other": "none"}}